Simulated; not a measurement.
{"formula": "BaRuVO6", "space_group": "P312", "property": "magnetocrystalline anisotropy and orbital moments", "method": {"name": "r²SCAN with spin–orbit coupling, in the projected form, by second variation", "program": "dft", "known_error": "On insulators with first-row d³ or high-spin d⁵ ions in our tests, it missed the measured anisotropy by up to 0.35 meV per magnetic atom. On eight of those in the DFT code, second variation missed by up to 0.13 meV, which was half of that crystal's measured value, and gave the wrong sign for one with a tiny anisotropy. r²SCAN has no unique form for spins that can tilt. On 60 random magnets with small cells, in the DFT code but with older PAW data and coarser k-meshes, the spin–orbit part in its multicollinear form, which we trust less, differed from the projected form's by a median of 21%, and had the other sign for 6. In the projected form, second variation came within 10% of self-consistent runs for 56 of the 58 of those that had both."}, "notes": ["These values belong to the calculated collinear order, which may well not be the real one, and another order would have others.", "With 4d and 5d ions we have set three insulators against measurements, whose sizes are uncertain by a factor of two or three. For SrRu₂O₆ and NaOsO₃ r²SCAN gave the measured easy axis, but a smaller size, by up to about five times, or fifteen with canting left out. For (NH₄)₂ReF₆, with rubidium standing in for its ammonium, it gave about twice the size that a powder's susceptibility suggests, and the other sign.", "The anisotropy is for 0 K, and includes the dipolar energy. We haven't tested the orbital moments against measurements.", "The remaining notes are on the crystal's structure and ground state.", "r²SCAN can choose the wrong magnetic order, or give one to a crystal that really has none."], "caution": "The crystal's structure or ground state is in some doubt; see the notes after the results.", "values": {"anisotropy_constant_MJ_per_m3": 0.19, "anisotropy_energy_meV_per_magnetic_atom": 0.16, "easy_axis": "[0.06 0 1]", "hard_axis": "[120]", "direction_is_clear_of_the_known_error": false, "orbital_moments_μB": {"spins along [0.06 0 1]": {"Ru": -0.013, "V": -0.003, "O": 0.004}, "spins along [1 0 −0.05]": {"Ru": -0.016, "V": 0.002, "O": 0.003}}}, "structure": {"cell": {"a": 5.124, "c": 5.697}, "sites": [["Ba", "1a", 0, 0, 0], ["Ru", "1d", "1/3", "2/3", 0.5], ["V", "1f", "2/3", "1/3", 0.5], ["O", "6l", 0.3969, 0.009, 0.312]], "relaxed_in": "r²SCAN", "starting_structure": "a calculated one from the Alexandria database"}, "ground_state": {"method": "r²SCAN", "program": "dft", "energy_above_hull_meV_per_atom": 83, "magnetic_order": "antiferromagnetic"}, "notes_on_the_results": {"notes": ["In the calculated order, spins are opposed in 2/3 of the Ru–Ru pairs at 5.12 Å and in none at 5.70 Å. The real crystal's pattern can be another.", "Spin–orbit coupling is added to the collinear state by second variation. In r²SCAN the spin moments within atomic spheres are Ru ±1.52, V ±0.04, O ±0.09 μB. Without spin–orbit coupling, and on a rough k-mesh, the gap is about 1.1 eV.", "The easiest direction comes out as [0.06 0 1]. Spins along [1 0 −0.05] cost 0.156 meV per magnetic atom more, and along [120], the hardest, 0.229. The barrier between the first two is K = 0.193 MJ/m³. In our tests on insulators semilocal functionals have missed by as much as this K, so which direction is easiest is in some doubt. The order has less symmetry than the crystal, and this is for the domain whose spins are reversed by the shortest step along [110] and kept by that along a.", "In meV per magnetic atom, the energy along [1 0 −0.05] less that along [0.06 0 1] is made of +0.160 from spin–orbit coupling in second variation and −0.003 from the dipolar fields between the atoms (without a sample's shape). Half the change in each element's spin–orbit energy is Ba +0.005, Ru +0.013, V +0.101, O +0.068. That splits what two elements cause together equally between them, and would add up to the first part if second order were exact.", "Orbital moments are means over a site's atoms, projected on orthogonalised (Löwdin) atomic orbitals, in second variation, and positive where parallel to the atom's spin.", "The dipolar part is summed over the spin density of the run without spin–orbit coupling. It leaves out each atom's field on itself, taking an atom to be all the points that lie nearest to it. With touching spheres as the atoms, it would be −0.002 meV per magnetic atom, in place of −0.003.", "In its projected form, r²SCAN sees the spin density only along the direction that is being tested, so a tilt of the spins away from that direction has no exchange field.", "The finest k-mesh has 320 points, with a smearing of 0.05 eV. The directions are compared by their free energies at that smearing. The PAW data and the cutoff, of 594 eV, are the defaults of the DFT code.", "The remaining notes are on the crystal's structure and ground state.", "A non-collinear magnetic order, of which none was calculated, is likely to be lower.", "Without a U, the gap in r²SCAN of a compound with moments on an open d shell can be several times too narrow.", "The ground state leaves out spin–orbit coupling, which is strong on Ru, and can change or remove the moments, and with them the order and any gap."]}, "run_times": {"this_property": ["r²SCAN single point (18 atoms, 40 k-points, spin-polarised): 13 s on 4 vCPUs (Intel Xeon).", "NumPy and SciPy, dipolar sum over the spin density: 7 s on 4 vCPUs (Intel Xeon).", "r²SCAN single point with force-theorem magnetic anisotropy, continued from the converged state, 2 runs (18 atoms, 40 k-points, spin-polarised): 49 s and 3.4 min (320-point k-mesh for the non-self-consistent bands) on 4 vCPUs (Intel Xeon).", "Together these used 18 vCPU-minutes."]}}